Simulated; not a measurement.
{"formula": "BaGeF6", "space_group": "R-3", "property": "band gap under pressure", "method": {"name": "r²SCAN, from cells of slightly less and more volume with the shape and atoms relaxed, at 0 K", "program": "dft", "known_error": "In our tests of r²SCAN on nine mostly stiff crystals without moments, the gap's dE/d ln V was on average 1.0 eV from the measured one and its dE/dP 7 meV per GPa, though a soft crystal's error per GPa can be many times that."}, "notes": ["The remaining notes are on the crystal's structure and ground state.", "The gap of a halide in r²SCAN is typically 25 to 35% too narrow, by our tests."], "structure": {"cell": {"a": 7.292, "c": 7.108}, "sites": [["Ba", "3a", 0, 0, 0], ["Ge", "3b", 0, 0, 0.5], ["F", "18f", 0.0795, 0.2257, 0.6515]], "relaxed_in": "r²SCAN", "starting_structure": "a calculated one from the Alexandria database"}, "values": {"gap_slope_with_pressure_meV_per_GPa": 131, "gap_slope_with_log_volume_eV": -5.73, "least_direct_gap_slope_with_log_volume_eV": -5.73, "hydrostatic_bulk_modulus_GPa": 43.8}, "ground_state": {"method": "r²SCAN", "program": "dft", "energy_above_hull_meV_per_atom": 0, "band_gap_eV": 7.21, "magnetic_order": "none"}, "notes_on_the_results": {"notes": ["With 2% less and more volume (steps of 0.02 in ln V), and the shape and atoms relaxed, the pressure changes by +0.93 and −0.82 GPa, which is a bulk modulus of 43.8 GPa. Each 1% of volume changes a by 0.39% and c by 0.22%.", "The r²SCAN gap changes by +118 meV when squeezed and by −111 meV when stretched, so dE/d ln V is −5.73 eV and dE/dP is 130.8 meV per GPa.", "The gap stays direct, so the least direct gap has nearly the same slope."]}, "run_times": {"this_property": ["r²SCAN relaxation in a fixed cell, 5 runs (8 atoms, 325 k-points): from 6 s (1 step) to 9 s (4 steps) on 16 vCPUs (AMD EPYC), summing to 39 s.", "r²SCAN single point with band energies, 3 runs (8 atoms, 100 k-points, bands at 32 k-points): 8 to 9 s each on 4 vCPUs (AMD EPYC), summing to 25 s.", "Together these used 12 vCPU-minutes."]}}